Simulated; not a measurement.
{"formula": "SbTeCl", "space_group": "P3m1", "property": "refractive index and optical absorption", "method": {"name": "r²SCAN with spin–orbit coupling, by independent particles, with the shift that would give HSE06's gap without the coupling, and without excitons, local fields or phonons", "program": "dft", "known_error": "In our tests it missed 15 measured gaps of compounds of Tl, Pb or Bi by 0.4 eV on average, mostly too low, and eight refractive indices were 4% too high."}, "notes": ["Each transition is smeared by 0.1 eV, which limits how well an onset is placed.", "Local fields would lower the index and the absorption most for light polarised perpendicular to its layers. In our tests on four layered semiconductors, that index less the one within the layers was 0.2 to 0.6 too high, so a large birefringence may be half the real one, and a small one many times too small or of the wrong sign.", "The onsets share the error of HSE06's gap. In our tests on 150 semiconductors to which it gave 1 to 4 eV, HSE06 missed the measured gap by 0.3 eV on average, and was up to about 1 eV too narrow in ionic ones.", "The remaining notes are on the crystal's structure and ground state.", "The gap in r²SCAN+rVV10 is typically 20 to 30% too narrow, by our tests.", "With spin–orbit coupling a gap in r²SCAN+rVV10 is usually too narrow, so it needn't be nearer the real one than the gap without."], "caution": "Some of these results are doubtful; see the notes after them.", "values": {"refractive_index_at_long_wavelengths": 3.24, "electronic_permittivity": 10.5, "refractive_index_at_589_nm": 4.09, "refractive_index_at_589_nm_by_polarisation": {"across c": 4.39, "along c": 3.43}, "birefringence_at_long_wavelengths": 0.438, "birefringence_at_589_nm": 0.963, "abbe_number": null, "onset_of_direct_absorption_at_1_per_μm_eV": 1.48, "onset_above_band_gap_eV": 0.21, "onset_of_direct_absorption_at_10_per_μm_eV": 2.1, "direct_absorption_at_589_nm_per_μm": 10, "efficiency_of_an_ideal_solar_cell_0.5_μm_thick_by_direct_absorption_percent": 27.1}, "structure": {"cell": {"a": 4.148, "c": 6.27}, "sites": [["Sb", "1a", 0, 0, 0], ["Te", "1b", "1/3", "2/3", 0.2738], ["Cl", "1c", "2/3", "1/3", 0.7315]], "relaxed_in": "r²SCAN+rVV10", "starting_structure": "a calculated one, made by putting other elements into a structure from the Materials Project or the Crystallography Open Database and relaxing it with the learned potential PET-OMat"}, "ground_state": {"method": "r²SCAN+rVV10", "program": "dft", "energy_above_hull_meV_per_atom": 4, "magnetic_order": "none"}, "notes_on_the_results": {"notes": ["Every transition is moved up by 0.29 eV, which without the coupling would make the least direct gap 1.53 eV, as in HSE06. The coupling narrows r²SCAN's least direct gap by 0.23 eV, to 1.00 eV, which the shift makes 1.29 eV. It narrows r²SCAN's band gap by 0.26 eV, and the same change turns the 1.53 eV in HSE06 into 1.26 eV.", "Some polarisation reaches 1 per μm at 1.44 eV, and at 1.64 eV all of them do, a spread of 0.19 eV. By axis, it is first reached at 1.44 eV across c and 1.64 eV along c.", "Up to 8 eV, the mean ε₂, smoothed by 0.1 eV, has a peak of 17 at 4.1 eV.", "Light of 589 nm lies above the direct gap, so the index there is the real part of a complex one, which we haven't tested and which can change fast with the wavelength. The mean index rises by 0.2465 from 656 to 486 nm, for an Abbe number of 12.5, which doesn't count, since the crystal absorbs at or near those wavelengths.", "Sunlight (AM1.5G) offers 36.9 mA/cm² above the band gap of 1.26 eV, of which a film 500 nm thick on a mirror, with no reflection at its front, absorbs 30.6. With only the radiative loss of a perfect absorber with that gap, a film's efficiency would be 27.1%.", "Without the coupling, by the same functional and shift, absorption would reach 1 per μm at 1.90 eV, which is 0.37 eV above its band gap of 1.53 eV; the spread between polarisations would be 0.29 eV; at 589 nm the absorption would be 2.9 per μm and the index 4.05; a film's efficiency would be 22.3%."]}, "run_times": {"this_property": ["r²SCAN single point, 2 runs (3 atoms): 6 s (144 k-points) and 8 s (450 k-points) on 4 vCPUs (Intel Xeon).", "r²SCAN single point with band energies, 2 runs (3 atoms, 144 k-points): 6 s (bands at 15 k-points) and 11 s (bands at 103 k-points) on 4 vCPUs (Intel Xeon).", "HSE06 single point with band energies (3 atoms, 240 k-points, bands at 5 k-points): 25 s on 16 vCPUs (AMD EPYC).", "r²SCAN+SOC single point with band energies (3 atoms, 144 k-points, with a search for the band edges over many further k-points): 18 s on 4 vCPUs (Intel Xeon).", "r²SCAN+SOC single point with independent-particle optics (3 atoms, 450 k-points, 28,800-point k-mesh for the optics, 74 bands): 4.3 min on 16 vCPUs (Intel Xeon).", "r²SCAN single point with independent-particle optics (3 atoms, 450 k-points, 28,800-point k-mesh for the optics, 37 bands): 2.1 min on 16 vCPUs (Intel Xeon).", "r²SCAN single point with independent-particle optics (3 atoms, 240 k-points, 37 bands, k·p interpolation between the k-points): 25 s on 4 vCPUs (Intel Xeon).", "Together these used 1.9 vCPU-hours."]}}